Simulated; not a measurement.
{"formula": "SrCoAuP", "space_group": "P4/nmm", "property": "magnetocrystalline anisotropy and orbital moments", "method": {"name": "r²SCAN with spin–orbit coupling, in the projected form, by second variation, summed by tetrahedra", "program": "dft", "known_error": "On 20 ferromagnetic metals in our tests, given their measured structures and orders, it had the measured easy direction for 16 and the anisotropy constant within a factor of two for 10, but another order can reverse its sign. r²SCAN has no unique form for spins that can tilt. On 60 random magnets with small cells, in the DFT code but with smearing, older PAW data and coarser k-meshes, the spin–orbit part in its multicollinear form, which we trust less, differed from the projected form's by a median of 21%, and had the other sign for 6. In the projected form, second variation came within 10% of self-consistent runs for 56 of the 58 of those that had both."}, "notes": ["With so heavy an element, second variation can be a third off a self-consistent result.", "The anisotropy is for 0 K, and includes the dipolar energy. We haven't tested the orbital moments against measurements.", "The remaining notes are on the crystal's structure and ground state.", "r²SCAN puts the magnetic metals Cr, Fe and Co too low in energy beside many of their compounds, so one that has been made can seem unstable, most of all where that element is among its competing phases.", "r²SCAN can give a metal moments that are too large, or that the real one lacks, and can choose the wrong order."], "caution": "The crystal's structure or ground state is in some doubt; see the notes after the results.", "values": {"anisotropy_constant_MJ_per_m3": -0.22, "anisotropy_energy_meV_per_magnetic_atom": -0.11, "easy_plane_at_right_angles_to": "c", "direction_is_clear_of_the_k_point_error": true, "orbital_moments_μB": {"spins along c": {"Co": 0.009}, "spins along a": {"Co": 0.012}}}, "structure": {"origin_choice": 2, "cell": {"a": 3.847, "c": 10.695}, "sites": [["Sr", "2c", 0.25, 0.25, 0.2525], ["Co", "2a", 0.75, 0.25, 0], ["Au", "2b", 0.75, 0.25, 0.5], ["P", "2c", 0.25, 0.25, 0.8969]], "relaxed_in": "r²SCAN", "starting_structure": "a calculated one from the Alexandria database"}, "ground_state": {"method": "r²SCAN", "program": "dft", "energy_above_hull_meV_per_atom": 61, "magnetic_order": "antiferromagnetic", "kind_of_order_is_decided_in_this_method": false}, "notes_on_the_results": {"notes": ["In the calculated order, spins are parallel out to 9.81 Å, and opposed in all of the Co–Co pairs at 10.70 Å and in none at 10.88 Å. The real crystal's pattern can be another.", "Spin–orbit coupling is added to the collinear state by second variation. In r²SCAN the spin moments within atomic spheres are Co ±0.66 μB.", "The spins lie in the plane at right angles to c. Along c they cost 0.108 meV per magnetic atom more, so K = −0.218 MJ/m³, to within about 0.007 from the k-points and how they are summed.", "In meV per magnetic atom, the energy along a less that along c is made of −0.099 from spin–orbit coupling in second variation with smearing, −0.002 from removing the smearing and −0.007 from the dipolar fields between the atoms (without a sample's shape). Half the change in each element's spin–orbit energy is Sr −0.001, Co −0.100, Au +0.002, P +0.003. That splits what two elements cause together equally between them, and would add up to the first part if second order were exact.", "Orbital moments are means over a site's atoms, projected on orthogonalised (Löwdin) atomic orbitals, in second variation, and positive where parallel to the atom's spin.", "The dipolar part is summed over the spin density of the run without spin–orbit coupling. It leaves out each atom's field on itself, taking an atom to be all the points that lie nearest to it. With touching spheres as the atoms, it would be −0.006 meV per magnetic atom, in place of −0.007.", "In its projected form, r²SCAN sees the spin density only along the direction that is being tested, so a tilt of the spins away from that direction has no exchange field.", "The finest k-mesh has 1,296 points. The directions' energies are summed on it by tetrahedra, which have no smearing but converge more slowly with the k-mesh. The density, the spin and orbital moments and the elements' shares have a Gaussian smearing of 0.1 eV. The PAW data and the cutoff, of 561 eV, are the defaults of the DFT code.", "The remaining notes are on the crystal's structure and ground state.", "The magnetic order is undecided, since the lowest states are too close to rank with confidence."]}, "run_times": {"this_property": ["r²SCAN single point (16 atoms, 162 k-points, spin-polarised): 48 s on 8 vCPUs (Intel Xeon).", "NumPy and SciPy, dipolar sum over the spin density: 14 s on 8 vCPUs (Intel Xeon).", "r²SCAN single point with force-theorem magnetic anisotropy, continued from the converged state, 2 runs (16 atoms, 162 k-points, spin-polarised): 2.4 min and 8.5 min (1,296-point k-mesh for the non-self-consistent bands) on 8 vCPUs (Intel Xeon).", "Together these used 96 vCPU-minutes."]}}